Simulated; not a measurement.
{"film": "amorphous In–Ga oxide (In:Ga = 3:1)", "defect": "an oxygen vacancy", "method": "Plane-wave PAW DFT in VASP 6.6.1, with the potentials In_d, Ga_d_GW, Zn, O and H, at 450 eV, in a periodic amorphous cell of about 72 metal atoms, made self-consistent at the one k-point (¼, ¼, ¼). Each run begins with a rough one in PBEsol, which in a charged cell gives a BRMIX warning, as it starts from neutral atoms. Every run is a single point at a structure that r²SCAN relaxed in our DFT code, in a cell that a learned potential had quenched. A defect's structure is a minimum from a search about one site. It needn't be the lowest there, nor its charge the stable one. The cell has one defect for about 100 O, and a uniform background cancels any charge. Its O are matched to the perfect film's by the least movement, which also names any vacant site, and a distance from the defect is from the nearest of that site and its H. r²SCAN and LAK are meta-GGAs, and HSE06 is a screened hybrid. A quadrupole coupling, as NMR sees it, is C_Q = eQV_zz/h, where V_zz is the largest principal value in size of the electric field gradient at the nucleus, with the atoms at rest and no spin. η is that tensor's asymmetry, from 0 to 1, and near 1 the sign of C_Q means little. Q is 2.85783 for ²H, −25.58 for ¹⁷O, 772 for ¹¹⁵In, 107 for ⁷¹Ga and 122 for ⁶⁷Zn, in mb (Pyykkö, Mol. Phys. 116, 1328, 2018), the last good to 8%. The cores are frozen, so their polarisation is left out. The atoms described are any H, any hydroxyl's O, the nearest metal to any H on metal and, where electrons are trapped, the nearby metal or pair of metals whose spheres gain most s electrons in r²SCAN. Beside an H, those must also match the metals that hold the electrons in our DFT code. If that leaves no O or no metal, the most changed one is added, which is that within 4 Å whose 1s level the defect moves most, up or down. In, Ga and Zn count as bonded to O within 2.65, 2.35 and 2.5 Å, and to H within 2.45, 2.2 and 2.25, and H to O within 1.3.", "film's_making": "The film is modelled by 8 cubic, periodic and stoichiometric cells of 180 atoms, with no surface and no hydrogen of their own. A learned potential cooled each from a melt, at 10 K/ps from 1,900 to 700 K, at no pressure. r²SCAN relaxed the cells to zero pressure, though a cube keeps a shear stress of about 1 GPa, and aged them: it put a vacancy (neutral, and +2) or a proton at each O, or a hydride beside each metal atom, relaxed, undid that and relaxed again, and kept any form that was over 0.04 eV lower with no O–O or metal–metal bond. A wider search can still find lower ones. A sputtered or ALD film isn't made so, and its structure may differ.", "known_errors": "Against PySCF's r²SCAN with all electrons in 11 small molecules, the gradients at In, Ga and Zn were on average 10 to 12% too small with the usual potentials, and 2 to 4% with semicore ones, which free the next s and p shells. With either they were about 4% too small at O, and 3% too large at H. In four cells of amorphous InGaZnO₄, semicore potentials raised In's by 10%, Ga's by 9% and Zn's by 4%. No value here is corrected for that. In five defects' cells with the usual potentials, a cutoff of 600 eV or four k-points moved an element's in r²SCAN by under 1% on average. No larger cell was tried, and no second code has repeated a film.", "lab_check": "Against seven measured couplings of Zn, Ga and O in crystalline oxides and hydroxides, r²SCAN's median miss was 20%, which misses our bar of 15%, LAK's 20% and HSE06's 18%. r²SCAN's were 20 to 26% too small at three Ga, 43% at the one Zn, and up to 17% too large at three O. With semicore potentials, which we tried afterwards, its median miss was 18%. We found none at In or H, or in a film.", "series": "Quadrupole couplings: oxygen vacancies in amorphous In–Ga oxide (In:Ga = 3:1)", "cell": {"name": "cell 7, site 149", "atoms_with_no_defect": "In54 Ga18 O108", "side_Å": 13.26, "film's_density_g/cm³": 6.51}, "charge": "+2", "metals_about_the_vacant_site_in_the_perfect_film": "In2Ga2", "atoms_within_4_Å_of_the_defect_or_described_below,_by_their_numbers_in_this_cell,_xyz_in_Å": "the vacant site: 0.00 0.00 0.00; O 85: 1.01 0.73 -1.64; O 88: -1.83 0.22 1.15; Ga 67: -1.71 -1.52 0.20; In 0: -0.08 1.62 1.64; Ga 62: 2.23 0.86 -0.26; O 140: 2.21 -0.77 0.85; O 127: -0.52 2.48 -0.16; In 43: -1.08 1.47 -1.86; O 90: -0.49 -2.44 -0.80; O 96: 0.28 0.03 2.94; O 148: 2.06 2.12 1.16; O 100: -1.82 -0.16 -2.86; Ga 71: 1.95 -0.76 2.71; In 23: 1.50 -3.14 -0.23; O 115: -3.30 -1.00 -0.52; O 159: 2.45 -1.82 -1.74; O 118: -1.89 -2.57 1.70; Ga 65: -3.49 1.08 0.42; In 38: -1.82 -0.93 3.09; In 3: 1.71 -0.23 -3.35; O 102: -3.14 1.95 -1.21", "about_this_form": ["The film doesn't go back once this defect is undone, so its changes include a lasting rearrangement."], "nuclei": [{"nucleus": "¹⁷O of atom 148", "is": "the most changed O within 4 Å", "neighbours_(and_how_many_O_each_metal_has)": "Ga at 1.91 Å (4 O), In at 2.25 Å (5 O), In at 2.26 Å (5 O), In at 2.53 Å (6 O)", "from_the_defect_Å": 3.18, "in_the_perfect_film": "In at 2.10 Å (5 O), In at 2.15 Å (6 O), In at 2.17 Å (6 O)", "moved_from_there_Å": 0.39, "in_the_perfect_film_in_r²SCAN": {"C_Q_MHz": 4.87, "η": 0.4}, "C_Q_MHz": {"r²SCAN": 2.83, "LAK": 2.7, "HSE06": 2.93}, "η": {"r²SCAN": 0.84, "LAK": 0.8, "HSE06": 0.87}}, {"nucleus": "¹¹⁵In of atom 0", "is": "the most changed metal within 4 Å", "neighbours": "O at 2.04, 2.07, 2.09, 2.26 and 2.29 Å; nearest metal Ga at 3.09 Å", "from_the_defect_Å": 2.31, "in_the_perfect_film": "O at 2.09, 2.14, 2.17, 2.19, 2.24 and 2.32 Å; nearest metal In at 3.33 Å", "moved_from_there_Å": 0.09, "in_the_perfect_film_in_r²SCAN": {"C_Q_MHz": -180, "η": 0.12}, "C_Q_MHz": {"r²SCAN": -288, "LAK": -287, "HSE06": -304}, "η": {"r²SCAN": 0.54, "LAK": 0.53, "HSE06": 0.54}}], "other_atoms_within_4_Å": {"columns": "the atom (and its neighbours), its distance from the defect in Å, C_Q in MHz in the perfect film in r²SCAN, the same here in r²SCAN, LAK and HSE06, and η here in r²SCAN", "rows": ["O 85 (In2Ga) 2.06 5.47 6.42 5.95 6.69 0.58", "O 88 (In2Ga2, was In3Ga) 2.17 -4.02 -2.63 -2.62 -2.61 0.28", "Ga 67 (4 O) 2.30 12.1 28.6 28.6 29.6 0.51", "Ga 62 (4 O, was 5 O) 2.41 24.1 17.1 17.2 17.8 0.37", "O 140 (InGa2) 2.49 -5.17 -4.07 -3.89 -4.21 0.92", "O 127 (In3) 2.54 3.63 4.62 4.26 4.84 0.43", "In 43 (5 O, was 6 O) 2.61 -230 -235 -234 -249 0.63", "O 90 (In2Ga) 2.61 4.96 6.15 5.79 6.36 0.47", "O 96 (In3Ga) 2.95 -3.22 3.27 3.02 3.43 0.48", "O 100 (In2Ga) 3.39 6.45 6.26 5.81 6.51 0.64", "Ga 71 (4 O) 3.43 -9.5 17.8 17.8 18.3 0.38", "In 23 (5 O, was 6 O) 3.49 206 211 209 222 0.29", "O 115 (InGa3, was InGa2) 3.49 3.79 3.38 3.14 3.54 0.63", "O 159 (In3Ga, was In2Ga2) 3.52 -2.63 -2.54 2.44 -2.71 0.98", "O 118 (In3Ga) 3.61 -3.12 -2.68 -2.54 -2.82 0.70", "Ga 65 (5 O, was 4 O) 3.67 23.6 12.1 12.3 12.6 0.83", "In 38 (6 O) 3.71 -79 -177 -175 -187 0.89", "In 3 (5 O, was 4 O) 3.77 164 -169 -166 -178 0.29", "O 102 (In2Ga) 3.89 5.36 5.08 4.74 5.35 0.37"]}, "run_times": ["r²SCAN ground state, with core levels and field gradients, in VASP, 2 runs (179 to 180 atoms): 582 to 654 s each on 16 vCPUs (Intel Xeon).", "LAK ground state, with core levels and field gradients, in VASP (179 atoms): 1,154 s on 16 vCPUs (AMD EPYC).", "HSE06 ground state, with core levels and field gradients, in VASP (179 atoms): 2,450 s on 16 vCPUs (Intel Xeon)."]}